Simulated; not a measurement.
{"formula": "IrSi", "space_group": "Pnma", "property": "relaxed structure and ground state", "method": {"name": "r²SCAN+D4", "program": "dft", "in_general": "The crystal is relaxed with density functional theory in a plane-wave PAW code, using r²SCAN+D4, with spin. That is r²SCAN, a meta-GGA functional, with the D4 correction for dispersion forces. DFT starts from a learned potential's guess (PET-MAD or PET-OMat) where that lies near the starting structure, and from the starting structure too where the guess goes far. A few collinear magnetic orders are tried wherever a moment survives, and the relaxation keeps the starting symmetry unless such an order lowers it. All this is at 0 K, for perfectly ordered crystals, without zero-point energy, spin–orbit coupling or a Hubbard U. D4 adds an attraction between pairs of atoms, whose strength goes by their elements, their numbers of neighbours and their estimated charges, and a term for triples. For many elements the pairs' strength can change abruptly with the number of neighbours, which put steps of up to 40 meV per atom in the energies of their measured crystals as we scaled the cells. Such steps turned up with Be, Na, Mg, K, Ca, Cr, Mn, Fe, Co, Ni, Rb, Sr, Tc, Ru, Pd, In, Sn, Cs, Ba, Eu, Re, Os, Tl and Pb, though seldom with some of them. Smaller ones, of up to about 7 meV per atom, also turned up with some of the other elements, most often Mo and W."}, "values": {"volume_Å3_per_atom": 13.99, "density_g_per_cm3": 13.08, "formation_energy_eV_per_atom": -0.749, "band_gap_eV": 0.0, "magnetic_order": "none"}, "structure": {"cell": {"a": 5.532, "b": 3.229, "c": 6.266}, "sites": [["Ir", "4c", 0.0019, 0.25, 0.205], ["Si", "4c", 0.1813, 0.25, 0.5624]], "relaxed_in": "r²SCAN+D4", "starting_structure": "a measured one from the Crystallography Open Database", "before_relaxation": {"space_group": "Pnma", "cell": {"a": 5.558, "b": 3.211, "c": 6.273}, "sites": [["Ir", "4c", 0.005, 0.25, 0.2], ["Si", "4c", 0.19, 0.25, 0.57]]}}, "measured": ["Measured at an unlisted temperature: a = 5.558 Å, b = 3.211 Å and c = 6.273 Å (Korst et al., Journal of Physical Chemistry 61, 1541, 1957; COD 1527672). The relaxed volume is the same. In the measured cell, the relaxed fractional coordinates put every atom within 0.07 Å of its measured place."], "notes_on_the_results": {"notes": ["Relaxed IrSi: space group Pnma, 8 atoms in the primitive cell, 13.99 Å³ per atom, 13.08 g/cm³", "Neighbours: Ir has 6 Si at 2.40 to 2.54 Å and 4 Ir (2 at 2.82 and 2 at 3.03 Å). Si has 6 Ir at 2.40 to 2.54 Å and 2 Si at 2.69 Å.", "Formation energy: −0.749 eV per atom, from fcc Ir (space group Fm-3m) and Si (space group Fd-3m).", "Magnetism: no moments. No lower state came from starting with parallel spins.", "Band gap (r²SCAN+D4): none, so it is a metal. The density of states at the Fermi level, averaged over about 0.1 eV, is 0.34 per eV per atom."]}, "run_times": {"this_calculation": ["r²SCAN+D4 single point, 5 runs (8 atoms): from 7 s (90 k-points, spin-polarised) to 15 s (792 k-points) on 4 vCPUs (AMD EPYC), summing to 53 s.", "r²SCAN+D4 relaxation (8 atoms, 320 k-points, 9 steps): 8 s on 16 vCPUs (AMD EPYC).", "r²SCAN+D4 single point with band energies (8 atoms, 400 k-points, bands at 325 k-points): 5 s on 16 vCPUs (AMD EPYC).", "Together these used 7.0 vCPU-minutes."]}}